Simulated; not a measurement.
{"formula": "GdInTe2", "space_group": "R-3m", "property": "Bader charges", "method": {"name": "r²SCAN+rVV10, with Bader's analysis of the density", "program": "our DFT code", "known_error": "In our tests on over 100 crystals, our DFT code's and VASP's mean charges of an element differed by 0.01 e in the median, and by about 0.3 e at most, in perchlorates, where our DFT code's match a calculation with all the electrons."}, "notes": ["A Bader charge is not an oxidation state: in a salt it's usually smaller, and in an alloy it also counts how the atoms share the space.", "Our own script averages the atoms' charges, and gives any maximum of the density on a bond between two like atoms of a non-metal or metalloid to those atoms.", "The values leave out spin–orbit coupling.", "The remaining notes are on the crystal's structure and ground state.", "The ground state's two gaps alone don't show whether spin–orbit coupling has inverted the bands.", "r²SCAN+rVV10 can choose the wrong magnetic order, or give one to a crystal that really has none."], "caution": "The crystal's structure or ground state is in some doubt; see the notes after the results.", "values": {"mean_charges_e": {"Gd": 1.71, "In": 0.56, "Te": -1.14}, "mean_basin_volumes_Å3": {"Gd": 19.1, "In": 29.6, "Te": 43.1}}, "structure": {"cell": {"a": 4.406, "c": 24.065}, "sites": [["Gd", "3a", 0, 0, 0], ["In", "3b", 0, 0, 0.5], ["Te", "6c", 0, 0, 0.2589]], "relaxed_in": "r²SCAN+rVV10", "starting_structure": "a calculated one from the Alexandria database"}, "ground_state": {"method": "r²SCAN+rVV10", "program": "our DFT code", "energy_above_hull_meV_per_atom": 20, "magnetic_order": "antiferromagnetic"}, "notes_on_the_results": {"notes": ["The remaining notes are on the crystal's structure and ground state.", "In r²SCAN+rVV10, a gap as narrow as this crystal's is often half the real one, or less."]}, "run_times": {"this_property": ["Our DFT code, r²SCAN+rVV10 single point with Bader charges (8 atoms, 1,024 k-points, spin-polarised): 86 s on 16 vCPUs (AMD EPYC)."]}}